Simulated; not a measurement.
{"formula": "Mn2(CO3)3", "space_group": "P1", "property": "magnetic ground state among collinear orders", "method": {"name": "r²SCAN+U (U = 1.7 eV on Mn)", "program": "dft", "known_error": "On oxides and halides with a U in our tests, it told rightly whether a magnet has a net moment or is an antiferromagnet in 158 of 184, missed measured ordered moments by 0.3 μB on average, and gave an order to 10 of 11 that really have none. Its competing phases and elements may have used any of our builds. Put on one zero, their energies agreed within 0.13 meV per atom in nine of ten, but about one magnetic run in fifty ended in another state."}, "notes": ["The moments are spins alone, and a site's is that within a sphere whose radius is about 0.4 of its atom's shortest bond.", "A label such as Mn1 counts that element's sites, in the structure's order.", "In our tests on oxides, the gap in r²SCAN with a U missed measured ones by 0.5 eV on average, and was about as often too wide as too narrow."], "caution": "Some of these results are doubtful; see the notes after them.", "values": {"magnetic_order": "antiferromagnetic", "kind_of_order_is_decided_in_this_method": true, "net_moment_μB_per_formula_unit": 0.0, "site_moments_μB": {"Mn1": [3.42, -3.42], "Mn3": [3.4, -3.4], "Mn4": [3.37, -3.37], "Mn2": [3.36, -3.36], "O4": [0.03, -0.03], "O11": [0.03, -0.03], "O1": [0.03, -0.03], "O14": [0.05, -0.05]}, "list_of_orders": [{"order": "the ground state's order (spins opposed in all of the Mn3–Mn4 pairs at 3.68 Å, all of the Mn2–Mn4 pairs at 3.71 Å, none of the Mn2–Mn3 pairs at 3.78 Å and all of the Mn1–Mn2 pairs at 4.02 Å)", "energy_meV_per_magnetic_atom": -2.5}, {"order": "spins opposed in all of the Mn3–Mn4 pairs at 3.68 Å, all of the Mn2–Mn4 pairs at 3.71 Å, all of the Mn2–Mn3 pairs at 3.78 Å and all of the Mn1–Mn2 pairs at 4.02 Å", "energy_meV_per_magnetic_atom": -1.8}, {"order": "spins opposed in none of the Mn3–Mn4 pairs at 3.68 Å, all of the Mn2–Mn4 pairs at 3.71 Å, all of the Mn2–Mn3 pairs at 3.78 Å and all of the Mn1–Mn2 pairs at 4.02 Å", "energy_meV_per_magnetic_atom": -0.8}, {"order": "parallel spins", "energy_meV_per_magnetic_atom": 0}]}, "structure": {"cell": {"a": 7.558, "b": 7.527, "c": 7.578, "alpha": 105.7, "beta": 107.65, "gamma": 106.72}, "sites": [["Mn", "1a", 0, 0, 0], ["Mn", "1a", 0.0531, 0.5209, 0.3805], ["Mn", "1a", 0.3933, 0.0662, 0.5427], ["Mn", "1a", 0.5145, 0.3849, 0.0631], ["C", "1a", 0.1368, 0.9335, 0.7486], ["C", "1a", 0.3191, 0.4298, 0.6804], ["C", "1a", 0.4176, 0.6775, 0.3222], ["C", "1a", 0.6785, 0.3168, 0.4277], ["C", "1a", 0.7568, 0.1692, 0.9542], ["C", "1a", 0.9371, 0.7698, 0.1555], ["O", "1a", 0.0013, 0.7947, 0.7526], ["O", "1a", 0.1225, 0.8925, 0.2062], ["O", "1a", 0.1982, 0.8982, 0.6067], ["O", "1a", 0.208, 0.1126, 0.8945], ["O", "1a", 0.261, 0.5564, 0.625], ["O", "1a", 0.2364, 0.5419, 0.2565], ["O", "1a", 0.268, 0.2542, 0.5482], ["O", "1a", 0.4265, 0.4887, 0.8673], ["O", "1a", 0.4795, 0.857, 0.4443], ["O", "1a", 0.5379, 0.2632, 0.2527], ["O", "1a", 0.5423, 0.6273, 0.2605], ["O", "1a", 0.5989, 0.2089, 0.8923], ["O", "1a", 0.6313, 0.2556, 0.5551], ["O", "1a", 0.8027, 0.808, 0.0395], ["O", "1a", 0.7905, 0.0512, 0.8245], ["O", "1a", 0.8633, 0.4275, 0.4855], ["O", "1a", 0.8789, 0.2361, 0.1385], ["O", "1a", 0.8858, 0.6219, 0.2053]], "relaxed_in": "r²SCAN+U (U = 1.7 eV on Mn)", "starting_structure": "a calculated one from the Materials Project"}, "ground_state": {"method": "r²SCAN+U", "program": "dft", "energy_above_hull_meV_per_atom": 70}, "notes_on_the_results": {"notes": ["By their coarse meshes of k-points, the list's energies can be several meV off.", "The crystal's relaxation moved far from the starting structure.", "Spins are opposed in all of the Mn3–Mn4 pairs at 3.68 Å and in all of the Mn2–Mn4 pairs at 3.71 Å.", "This is the lowest state found from 35 collinear starts. The list's distances and energies, per Mn, are from rougher runs with fewer k-points, on the structure relaxed from parallel spins. With the full k-points, and relaxed only where that promised a gain, this state lies 2.4 meV per Mn below parallel spins. Relaxing this order promised next to no gain, so its structure is the one to which the parallel start relaxed. The list leaves out further states, from −0.6 up.", "The electrons with a U may settle in several states, and this is the lowest that a search found in this cell."]}}